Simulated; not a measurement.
{"formula": "Co2Al5", "space_group": "P6_3/mmc", "property": "relaxed structure and ground state", "method": {"name": "LDA", "program": "dft", "in_general": "The crystal is relaxed with density functional theory in a plane-wave PAW code, using LDA, the local density approximation, with spin. DFT starts from a learned potential's guess (PET-MAD or PET-OMat) where that lies near the starting structure, and from the starting structure too where the guess goes far. A few collinear magnetic orders are tried wherever a moment survives, and the relaxation keeps the starting symmetry unless such an order lowers it. All this is at 0 K, for perfectly ordered crystals, without zero-point energy, spin–orbit coupling, a Hubbard U or long-range dispersion forces.", "caveats": ["Its PAW files were made for PBE, and in tests two programs' LDA formation energies typically differed by 0.01 eV per atom, and by 0.02 in oxides."]}, "structure": {"cell": {"a": 7.54, "c": 7.447}, "sites": [["Co", "2c", "1/3", "2/3", 0.25], ["Co", "6h", 0.8728, 0.7456, 0.25], ["Al", "2a", 0, 0, 0], ["Al", "6h", 0.5325, 0.065, 0.25], ["Al", "12k", 0.1941, 0.3882, 0.0608]], "relaxed_in": "LDA", "starting_structure": "a measured one from the Crystallography Open Database", "before_relaxation": {"space_group": "P6_3/mmc", "cell": {"a": 7.656, "c": 7.539}, "sites": [["Co", "2c", "1/3", "2/3", 0.25], ["Co", "6h", 0.872, 0.744, 0.25], ["Al", "2a", 0, 0, 0], ["Al", "6h", 0.533, 0.066, 0.25], ["Al", "12k", 0.196, 0.392, 0.061]]}}, "values": {"volume_Å3_per_atom": 13.1, "density_g_per_cm3": 4.58, "formation_energy_eV_per_atom": -0.509, "band_gap_eV": 0.0, "magnetic_order": "none"}, "measured": ["Measured at an unlisted temperature: a = 7.656 Å and c = 7.539 Å (Bradley and Cheng, Zeitschrift für Kristallographie, 1938; COD 1010445). Cells that old were often given in kX units, and so may be 0.2% too short. The relaxed volume is 4.2% smaller. In the measured cell, the relaxed fractional coordinates put every atom within 0.03 Å of its measured place."], "notes_on_the_results": {"notes": ["Relaxed Co₂Al₅: space group P6_3/mmc, 28 atoms in the primitive cell, 13.10 Å³ per atom, 4.58 g/cm³", "Neighbours: Co1 has 9 Al (6 at 2.30 and 3 at 2.60 Å). Co2 has 10 Al at 2.37 to 2.64 Å and 2 Co at 2.88 Å [icosahedron]. Al1 has 6 Co at 2.49 Å and 6 Al at 2.57 Å [icosahedron]. Al2 has 3 Co (2 at 2.37 and 1 at 2.60 Å) and 10 Al (4 at 2.71, 4 at 2.92 and 2 at 3.03 Å). Al3 has 4 Co (1 at 2.30, 1 at 2.47 and 2 at 2.64 Å) and 8 Al at 2.57 to 2.92 Å.", "Formation energy: −0.509 eV per atom, from ferromagnetic hcp Co (space group P6_3/mmc) and fcc Al (space group Fm-3m).", "Magnetism: no moments. No lower state came from starting with parallel or opposed spins.", "Band gap (LDA): none, so it is a metal. The density of states at the Fermi level, averaged over about 0.1 eV, is 0.12 per eV per atom."]}, "run_times": {"this_calculation": ["The learned potential PET-OMat, first guess at the structure, which DFT may not use (28 atoms): 12 s on 4 vCPUs (AMD EPYC).", "LDA single point, 7 runs (28 atoms): from 7 s (5×5×5 k-mesh, light settings) to 53 s (5×5×5 k-mesh, spin-polarised, light settings) on 4 vCPUs, summing to 2.2 min.", "LDA single point, 4 runs (spin-polarised, light settings): from 8 s (28 atoms, 5×5×5 k-mesh) to 61 s (56 atoms, 90 k-points) on 16 vCPUs (AMD EPYC), summing to 2.1 min.", "LDA relaxation (28 atoms, 5×5×5 k-mesh, 5 steps): 7 s on 16 vCPUs (AMD EPYC).", "LDA single point with band energies (28 atoms, 162 k-points, bands at 80 k-points): 10 s on 16 vCPUs (AMD EPYC).", "Together these used 48 vCPU-minutes."]}}